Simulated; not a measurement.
{"formula": "Hg3(SO4)2(OH)2·H2O", "space_group": "C2/c", "property": "orbital make-up of the electronic states", "method": {"name": "r²SCAN+rVV10, with Löwdin's projections of the states", "program": "our DFT code", "known_error": "In our tests on 61 crystals, our DFT code and VASP agreed within 0.05 eV on a centre and 1 point on a share nine times in ten, but another choice of orbitals often changes a share by 10 to 60% of itself, and typically moves a centre by 0.1 eV, or by 0.3 for an early metal's d and 0.7 for a metal's p."}, "notes": ["Our DFT code projects the states on free atoms' orbitals, made orthogonal by Löwdin's method, and our own script averages over energy, so counts and shares are approximate.", "A shell's centre is the mean energy of the middle 80% of its filled states, over all its element's atoms, and its marks are the means around their 10% and 90% points. Its count includes its share of the bonds, so a formally empty shell has one too.", "What a shell has below the lowest energy that is counted, as in the 2s bands of N, O and F, is left out, so its count can be short.", "Energies are from the valence-band top, and states are counted down to −12 eV, or −17 for Hg 5d. A shell may have gaps between its marks, so its centre is a mean and needn't be a level. Weight in a distant band can pull a mark far out, and the centre too.", "The shares of the highest filled and the lowest empty state are means over any states that are degenerate with them. Those within 0.3 eV can differ, since a flatter band nearby can outweigh that state.", "These states are calculated without spin–orbit coupling, which would split Hg 5d.", "The remaining notes are on the crystal's structure and ground state.", "The gap in r²SCAN+rVV10 is typically 20 to 30% too narrow, by our tests."], "caution": "Some of these results are doubtful; see the notes after them.", "structure": {"cell": {"a": 7.032, "b": 8.95, "c": 14.352, "beta": 98.94}, "sites": [["Hg", "4c", 0.25, 0.25, 0], ["Hg", "8f", 0.2525, 0.0654, 0.3509], ["H", "8f", 0.0929, 0.263, 0.7885], ["H", "8f", 0.0928, 0.3088, 0.1507], ["S", "8f", 0.221, 0.0893, 0.6045], ["O", "4e", 0, 0.6708, 0.25], ["O", "8f", 0.0863, 0.1617, 0.5297], ["O", "8f", 0.1217, 0.0033, 0.6696], ["O", "8f", 0.1382, 0.4972, 0.9363], ["O", "8f", 0.1577, 0.2887, 0.3384], ["O", "8f", 0.2226, 0.3341, 0.1383]], "relaxed_in": "r²SCAN+rVV10", "starting_structure": "a measured one from the Crystallography Open Database"}, "values": {"filled_shells": {"Hg 5d": {"electrons_per_atom": 9.9, "centre_eV": -4.78, "lower_mark_eV": -6.5, "upper_mark_eV": -2.6}, "H 1s": {"electrons_per_atom": 0.3, "centre_eV": -6.84, "lower_mark_eV": -7.8, "upper_mark_eV": -3.8}, "S 3p": {"electrons_per_atom": 1.2, "centre_eV": -6.25, "lower_mark_eV": -7.6, "upper_mark_eV": -3.4}, "O 2p": {"electrons_per_atom": 5.0, "centre_eV": -3.36, "lower_mark_eV": -7.3, "upper_mark_eV": -0.6}}, "shares_within_0.3_eV_of_the_valence_band_top_percent": {"O 2p": 78, "Hg 5d": 17, "the rest": 4}, "shares_within_0.3_eV_of_the_conduction_band_bottom_percent": {"O 2p": 15, "Hg 5d": 5, "H 1s": 5, "the rest": 75}, "shares_of_the_highest_filled_state_percent": {"O 2p": 77, "Hg 5d": 18, "the rest": 4}, "shares_of_the_lowest_empty_state_percent": {"O 2p": 13, "Hg 5d": 6, "H 1s": 5, "the rest": 76}}, "ground_state": {"method": "r²SCAN+rVV10", "program": "our DFT code", "energy_above_hull_meV_per_atom": 0, "magnetic_order": "none"}, "notes_on_the_results": {"notes": ["The rest of the states lies in shells that aren't named, such as most elements' outer s, or in no orbital, as between the atoms. At the conduction-band bottom it is so large that the named shells are a poor description. Most metals' empty p shells aren't projected on, so their neighbours' counts and shares take in part of that weight."]}, "run_times": {"this_property": ["Our DFT code, r²SCAN+rVV10 single point with density of states (40 atoms, 75 k-points, 400-point k-mesh for the density of states): 91 s on 16 vCPUs (AMD EPYC)."]}}